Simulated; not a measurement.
{"what": "One He atom of 25 eV hits bare W(100), along the normal, as an ion from a plasma would", "aimed_at": "point 4 of an evenly scattered sequence", "series": "Other records change one of the energy, the projectile, the angle, the aim and the surface.", "method": "Born–Oppenheimer dynamics on r²SCAN forces from plane-wave PAW DFT in VASP, at a cutoff of 400 eV, with the PAW files W_sv_GW and He_GW, one k-point off Γ, Gaussian smearing of 0.2 eV and no dipole correction. Our script moved the atoms by velocity Verlet, with a varying time step. The slab was relaxed in r²SCAN, to forces of 0.04 eV/Å, and starts at rest, with no thermal or zero-point motion. The He arrives as a neutral atom with 25 eV far from the surface, and stands for an ion that has been neutralised on its way in. The atoms at the slab's back are on weak springs, with friction and a mass of at least 16 daltons, so that they take up the shock as a deep solid would. Atoms over 3.6 Å to the side of the first contact have a weaker friction, which takes up what would have spread sideways, unless the projectile has touched them or they're off their sites. Spin-polarised states are tried as atoms come loose, but only for H and for those with two or more unpaired electrons when free, and not always for fast ones, which can be taken out from 1 Å beyond a bond's length. If a trial's state is lower, and the atom or group that gains the moment is loose, that gets the difference back as motion, having been pulled back by too high a state. Otherwise the difference is lost. Whatever comes clear of the slab is taken out of the cell, and its energy is corrected for the rest of its way by calculating it and the slab apart. The run ends 60 fs after the last atom had 1 eV or was on its way out, or at a limit of time or steps. It goes on for up to 510 fs after the hardest collision while a halogen, or a projectile heavier than He, is driven in and most of the energy is potential, since it may then rebound. If a bond has changed, an atom other than H is over 2 Å from its place, or the slab has gained or lost an atom, it's then relaxed with its back held, which is a sudden quench.", "surface": "The slab was cut from the bulk crystal, with 7 atomic layers. The lowest 2 are held at the bulk's places. The cell is narrower than the usual one, in which the electrons converged too slowly. That should matter little, since He of this energy hardly moves W. For this impact it was thickened by 1.6 Å of its crystal. The cell is W₆₄, over 80 Å², and 11.1 Å thick. Here only 8 atoms count as its back, and the rest are free. In r²SCAN its top layer relaxed into the c(2×2) zigzag, with its atoms 0.28 Å to either side of their ideal places.", "known_errors": "This is one trajectory, and no yield or mean. The first collision changes smoothly with the aim and the energy, but what leaves and what damage stays can change wholly with a shift of a few tenths of an Å, as a real surface's vibrations would bring. The surface is undamaged, where one under a plasma is soon disordered. The electrons stay in their ground state, so an ion's neutralisation energy and any heating of the electrons are left out. Along the part of its path that lies no more than 1 Å outside the slab, Lindhard and Scharff's formula puts the projectile's loss to them at 1.7 eV (7% of its energy), which is only a rough guide for so slow an atom. The usual cells' sizes and frictions were tested with the learned potential NEP89 and a ZBL repulsion, on 780 impacts of Ar at 25 to 75 eV on 13 surfaces, against cells of about 800 to 1,500 atoms, which for the amorphous ones were wider but no deeper. The projectile's fate was the same in 97%, and the energy that it kept differed by a mean 0.4% of the impact's. Where either cell lost an atom off its top, both lost as many in about 70%. The counts of broken bonds differed by 28% of their mean. In r²SCAN this method passed our check against measured scattering and trapping of noble gases on Pt and W, which doesn't test damage or sputtering. For Xe of 4 to 14 eV on Pt(111), the 89 of 96 trajectories that left at the measured angles lost a mean 47% of their energy, against 53% measured at 800 K (Rettner, Barker and Bethune, Phys. Rev. Lett. 67, 2183 (1991), read off a later replot). Their mean error was 11% of the loss, and 34% of its larger changes, of which 94% had the right sign. That met the mark that we had set beforehand. Of He atoms of 8, 15 and 25 eV on W(100), in a narrower cell of 64 atoms with the c(2×2) reconstruction, 0 of 32, 4 of 32, 9 of 32 weren't reflected, which a thin slab and a short run overstate, against 1%, 6%, 20% measured (van Gorkum and Kornelsen, Radiat. Eff. 52, 25 (1980)). That met the mark that we had set beforehand.", "depths": "Depths count down from the host's top, which is the highest atom of its own elements in the slab at rest, outside any loose molecule, and are negative above that. Bonds are judged by distance.", "first_atoms_near_the_line_of_flight_in_r²SCAN": [{"atom": "W", "depth_Å": 0.0, "off_the_line_by_Å": 0.77, "bonded_to": "9 W", "its_shortest_bond_Å": 2.49, "Bader_charge_e": -0.11}, {"atom": "W", "depth_Å": 1.5, "off_the_line_by_Å": 1.23, "bonded_to": "13 W", "its_shortest_bond_Å": 2.49, "Bader_charge_e": 0.07}, {"atom": "W", "depth_Å": 3.1, "off_the_line_by_Å": 1.03, "bonded_to": "14 W", "its_shortest_bond_Å": 2.72, "Bader_charge_e": 0.02}, {"atom": "W", "depth_Å": 4.66, "off_the_line_by_Å": 1.2, "bonded_to": "14 W", "its_shortest_bond_Å": 2.72, "Bader_charge_e": 0.03}], "outcome_in_r²SCAN": "The He is reflected, and keeps 21.60 eV (86.4% of its energy). Nothing else leaves within 110 fs. No bond is left broken or new.", "the_trajectory_in_r²SCAN": {"fs": 110, "steps": 112, "the_projectile's_greatest_depth_Å": -0.1, "its_closest_approaches_Å": {"W": 1.01}, "what_came_clear": [{"what": "He", "through": "the top", "clear_after_fs": 39, "kinetic_energy_far_away_eV": 21.6, "degrees_from_the_normal": 37, "turned_by_degrees": 143, "cost_of_the_rest_of_its_way_when_taken_out_eV": -0.01}], "greatest_kinetic_energy_of_one_of_the_slab's_atoms_eV": {"W": {"in_the_trajectory": 1.67, "from_a_head-on_collision_of_two_free_atoms": 2.09}}, "where_the_energy_is_at_the_end_eV": {"the_motion_of_all_that_left": 21.6, "the_motion_of_all_that_stayed": 0.89, "potential_energy": 2.35, "taken_up_by_friction": 0.27, "lost_by_the_total's_error": -0.12}, "some_steps": {"columns": ["fs", "the projectile's depth, Å", "its kinetic energy, eV", "its nearest atom, Å", "the slab's kinetic energy, eV", "the potential energy, eV"], "rows": [[0.4, -3.42, 24.97, "W 3.51", 0.0, 0.03], [2.2, -2.77, 24.88, "W 2.88", 0.0, 0.12], [4.1, -2.12, 24.67, "W 2.26", 0.0, 0.32], [6.0, -1.47, 23.77, "W 1.66", 0.0, 1.21], [8.1, -0.84, 14.14, "W 1.16", 0.05, 10.85], [10.4, -0.47, 17.71, "W 1.33", 0.62, 6.61], [12.6, -0.32, 20.24, "W 1.82", 0.74, 4.04], [14.6, -0.21, 20.64, "W 1.79", 0.77, 3.6], [18.5, -0.1, 1.52, "W 1.01", 1.15, 22.54], [20.1, -0.13, 13.82, "W 1.25", 2.16, 8.98], [27.5, -0.78, 16.64, "W 1.35", 3.06, 5.37], [31.7, -1.8, 21.14, "W 2.41", 3.07, 0.9], [37.8, -3.35, 21.59, "W 3.56", 2.77, 0.7], [79.7, null, null, null, 1.31, 2.13]]}}, "the_hardest_collision": {"about": "The step with the greatest force on the projectile, before anything had left. Its potential energy counts from the slab at rest and the projectile far away, and is a single point in each method on r²SCAN's structures. ", "fs": 18.5, "depth_Å": -0.1, "nearest_atom": "W", "distance_Å": 1.01, "r²SCAN_force_eV_per_Å": 97.4, "the_projectile's_kinetic_energy_eV": 1.52, "potential_energy_eV": {"r²SCAN": 22.54, "r²SCAN+rVV10": 22.5, "PBEsol": 22.01, "RPBE": 22.98}, "the_methods'_spread": "0.97 eV, which is 4% of the impact's energy"}, "starting_structure": {"about": "36 atoms at and beneath the first contact, relaxed in r²SCAN. All places are in Cartesian Å, with x and y from the aim, and z from the host's top. The line of flight crosses x = y = 0 at z = 2.00.", "cell": [[0.0, 8.942, 0.0], [-8.942, -4.471, 0.0], [0.0, 0.0, 25.1]], "atoms": ["W 0.06 -0.77 0.00", "W -2.15 0.91 0.00", "W 2.32 0.91 0.00", "W 0.06 3.70 0.00", "W -2.15 -3.56 0.00", "W 2.32 -3.56 0.00", "W -4.41 -0.76 0.00", "W 4.53 -0.76 0.00", "W 0.07 1.23 -1.50", "W -2.16 -1.08 -1.50", "W 2.31 -1.08 -1.50", "W 0.07 -3.24 -1.50", "W -2.16 3.39 -1.50", "W 2.31 3.39 -1.50", "W -4.40 1.23 -1.50", "W 4.54 1.23 -1.50", "W 0.08 -1.03 -3.10", "W -2.15 1.18 -3.10", "W 2.32 1.18 -3.10", "W 0.08 3.44 -3.10", "W -2.15 -3.29 -3.10", "W 2.32 -3.29 -3.10", "W -4.39 -1.03 -3.10", "W 4.55 -1.03 -3.10", "W 0.08 1.20 -4.66", "W -2.15 -1.04 -4.66", "W 2.32 -1.04 -4.66", "W 0.08 -3.27 -4.66", "W -2.15 3.43 -4.66", "W 2.32 3.43 -4.66", "W -4.39 1.20 -4.66", "W 4.55 1.20 -4.66", "W 0.09 -1.04 -6.27", "W -2.15 1.20 -6.27", "W 2.32 1.20 -6.27", "W 0.09 3.43 -6.27"]}, "run_times": ["r²SCAN relaxation in VASP, 3 runs (64 atoms): 2,251 to 3,655 s each on 32 vCPUs (AMD EPYC).", "single points of a free atom or molecule in VASP, in several spin states (r²SCAN) (1 atoms): 33 s on 16 vCPUs (AMD EPYC).", "a leg of a r²SCAN trajectory in VASP (65 atoms): 10,946 s on 32 vCPUs (AMD EPYC).", "single points in VASP (r²SCAN, r²SCAN+rVV10, PBEsol, RPBE), 2 runs (64 to 65 atoms): 1,292 to 1,488 s each on 32 vCPUs (Intel Xeon).", "single points of a free atom or molecule in VASP, in several spin states (r²SCAN, r²SCAN+rVV10, PBEsol, RPBE) (1 atoms): 79 s on 16 vCPUs (AMD EPYC).", "r²SCAN single point in VASP, with Bader's charges by critic2 (64 atoms): 726 s on 32 vCPUs (Intel Xeon)."]}